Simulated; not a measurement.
{"material": "amorphous Hf₆₄La₃₆ oxynitride with 28% N", "family": "amorphous high-κ oxides", "design": {"base": "La", "second": "Hf", "second_percent": 64, "third": null, "third_percent": 0, "fourth": null, "fourth_percent": 0, "nitrogen": 28}, "nominal_atomic_percent": {"Hf": 24.65, "La": 13.86, "N": 17.22, "O": 44.27}, "method": "One cell of this glass, which learned potentials quenched from the melt and DFT then relaxed. One cell's values scatter about the glass's. Springs kept the hot anions from pairing. So fast a quench leaves more disorder than a real glass has, and the composition may really crystallise or unmix. VASP then calculated the cells in r²SCAN+rVV10 at one k-point, without spin. A learned potential proposes how the ions follow a strain or a field, and directions in which it slides are pinned. That can leave one cell's modulus a fifth too high. The moduli are Voigt's averages, an upper bound. Neighbours are counted within 1.32 times the cation's usual distance to its three nearest anions, and their means are over the cations. The mean bond length averages each kind of bond's median. The formation energy is from the elements' crystals and molecules, with no correction. The electrons' responses are plain r²SCAN's. The spectrum is of independent electrons on a finer mesh, with the empty bands raised by HSE06's shift. Tauc's line is fitted where α is 30,000 to 200,000 per cm, and no gap is given where it ends well below the cells' lowest transitions. The index is at 633 nm, from ε∞ in a finite field, with that spectrum's dispersion.", "check_against_measurements": {"summary": "Against measurements on dense films and bulk glasses of oxides and oxynitrides, this method's mean error, and its root-mean-square error in a change, were: density 1% low and 5% (45 cases); Young's modulus 18% low and 21% (29 cases); index 1% high and 3% (34 cases); dielectric constant κ 3% low and 37% (76 cases); Tauc gap 13% low and 23% (31 cases, and 1 with no value). Over amorphous materials of all sorts, they were 1% high and 2% for 50 bond lengths, and 1% high and 13% for 53 coordination numbers. No formation energy or thermal conductivity was compared.", "properties": {"density": {"bar": "met", "least_change_taken_as_resolved": "12%"}, "Young's modulus": {"bar": "missed, with an error in a change of 21% (23% among films), against a bar of 11% and 64% for predicting no change", "least_change_taken_as_resolved": "26%"}, "refractive index": {"bar": "missed, with an error in a change of 4.1% among films, against a bar of 3.5% and 19% for predicting no change", "least_change_taken_as_resolved": "7%"}, "dielectric constant κ": {"bar": "missed, with an error in a change of 37% (45% among films), against a bar of 15% and 90% for predicting no change", "least_change_taken_as_resolved": "57%"}, "Tauc gap": {"bar": "missed, with an error in a change of 23%, against a bar of 9% and 39% for predicting no change", "least_change_taken_as_resolved": "26%"}, "mean bond length": {"bar": "missed, with an error in a change of 2.7% among films, against a bar of 2% and 22% for predicting no change", "least_change_taken_as_resolved": "4%"}, "mean coordination number": {"bar": "missed, with an error in a change of 13% (15% among films), against a bar of 10% and 69% for predicting no change", "least_change_taken_as_resolved": "17%"}}}, "known_limit": "In the comparison with measurements, five of nine films with much La or Zr had a calculated κ of 1.6 to 1.8 times the measured one, though two of LaLuO₃ had a third too little. So a rise in κ that comes from adding either may not be real.", "atoms_in_the_cell": {"Hf": 26, "La": 14, "N": 18, "O": 46}, "density_g_per_cm3": 8.405, "youngs_modulus_gpa": 120.5, "mean_coordination": 6.275, "mean_bond_length_angstrom": 2.28, "formation_energy_ev_per_atom": -3.142, "bulk_modulus_gpa": 120.493, "shear_modulus_gpa": 45.188, "failures": [], "structure_from_the_learned_potential": {"cubic_cell_side_angstrom": 11.481, "positions_angstrom": {"Hf": [[5.207, 10.672, 1.909], [7.606, 6.773, 4.918], [0.372, 4.446, 0.783], [3.14, 8.119, 7.888], [10.779, 9.56, 0.521], [2.203, 10.624, 11.18], [11.348, 6.592, 9.58], [8.59, 0.158, 1.821], [7.426, 11.345, 10.401], [1.901, 7.277, 0.453], [6.284, 2.103, 2.779], [4.365, 4.416, 5.226], [3.316, 4.86, 10.2], [8.289, 7.335, 10.597], [10.141, 6.04, 3.304], [7.278, 3.824, 5.554], [0.718, 0.343, 5.983], [9.228, 0.423, 6.749], [1.833, 4.689, 3.704], [8.899, 5.857, 7.985], [7.38, 8.074, 1.941], [5.708, 5.45, 8.08], [0.118, 9.67, 8.215], [3.611, 1.2, 5.078], [3.806, 11.3, 8.152], [4.734, 7.554, 4.687]], "La": [[1.397, 3.489, 7.281], [10.816, 1.11, 10.283], [10.116, 2.595, 3.975], [0.519, 6.819, 6.074], [4.656, 1.892, 11.078], [1.939, 9.287, 3.753], [5.215, 5.265, 1.754], [5.14, 8.054, 10.528], [9.937, 9.467, 4.382], [6.685, 2.115, 8.168], [6.511, 10.86, 4.911], [2.192, 1.392, 2.24], [8.594, 3.827, 0.117], [7.475, 9.035, 7.725]], "N": [[8.648, 4.932, 4.546], [5.87, 3.639, 4.019], [4.007, 6.434, 8.739], [2.059, 0.072, 4.324], [10.126, 5.03, 1.586], [1.359, 5.639, 10.671], [7.044, 6.553, 0.462], [5.793, 5.909, 5.878], [7.138, 6.804, 8.804], [8.459, 10.253, 5.986], [3.002, 3.018, 4.309], [6.625, 0.36, 0.849], [11.055, 0.152, 7.81], [8.751, 7.551, 3.425], [3.617, 11.4, 0.938], [8.078, 2.034, 6.138], [9.487, 5.78, 9.997], [4.919, 0.727, 3.44]], "O": [[8.076, 11.414, 8.409], [9.038, 8.495, 0.674], [1.523, 5.922, 2.006], [2.883, 0.457, 9.817], [3.696, 5.858, 3.765], [0.817, 0.397, 0.577], [5.595, 8.868, 1.153], [2.204, 10.027, 7.982], [8.094, 1.893, 10.166], [2.283, 5.124, 5.842], [0.231, 2.307, 5.746], [2.617, 3.408, 9.111], [3.419, 3.653, 0.446], [10.103, 8.295, 8.74], [2.814, 8.711, 10.637], [9.297, 11.063, 11.338], [10.248, 10.468, 2.267], [0.255, 10.202, 10.22], [5.344, 4.077, 9.621], [0.873, 3.312, 2.425], [10.423, 0.339, 4.927], [0.352, 9.549, 6.03], [11.47, 4.932, 4.471], [1.315, 9.189, 1.382], [5.549, 0.399, 9.407], [7.868, 1.159, 3.505], [7.281, 9.302, 10.144], [8.864, 7.227, 6.448], [6.274, 3.251, 1.115], [4.695, 9.396, 8.267], [4.975, 0.406, 6.52], [2.502, 1.132, 6.907], [5.207, 3.524, 6.838], [10.959, 3.249, 10.949], [11.007, 5.464, 7.744], [6.307, 8.516, 5.53], [6.147, 6.969, 3.262], [7.647, 4.373, 7.612], [4.273, 9.23, 3.596], [11.437, 7.739, 11.278], [3.81, 6.435, 0.245], [9.417, 1.954, 1.614], [3.05, 7.928, 5.886], [1.158, 7.672, 8.244], [0.034, 7.589, 3.924], [7.387, 10.044, 2.802]]}}, "structure_relaxed_by_dft": {"cubic_cell_side_angstrom": 11.438, "positions_angstrom": {"Hf": [[5.174, 10.62, 1.888], [7.6, 6.78, 4.897], [0.39, 4.4, 0.745], [3.101, 8.111, 7.931], [10.769, 9.559, 0.528], [2.188, 10.551, 11.091], [11.305, 6.57, 9.54], [8.564, 0.157, 1.828], [7.38, 11.318, 10.366], [1.898, 7.239, 0.438], [6.261, 2.08, 2.754], [4.306, 4.384, 5.243], [3.327, 4.843, 10.182], [8.301, 7.334, 10.559], [10.126, 6.041, 3.238], [7.247, 3.839, 5.503], [0.741, 0.374, 5.968], [9.194, 0.447, 6.713], [1.815, 4.628, 3.681], [8.864, 5.825, 7.938], [7.354, 8.044, 1.932], [5.684, 5.418, 8.059], [0.081, 9.639, 8.161], [3.627, 1.222, 5.05], [3.799, 11.269, 8.11], [4.709, 7.501, 4.712]], "La": [[1.299, 3.463, 7.414], [10.702, 1.097, 10.221], [10.088, 2.632, 3.959], [0.537, 6.769, 6.023], [4.583, 1.892, 11.012], [1.965, 9.259, 3.739], [5.18, 5.251, 1.78], [5.156, 7.996, 10.479], [9.917, 9.452, 4.374], [6.673, 2.122, 8.12], [6.455, 10.771, 4.882], [2.139, 1.362, 2.216], [8.5, 3.854, 0.097], [7.482, 9.007, 7.709]], "N": [[8.627, 4.921, 4.497], [5.819, 3.583, 4.017], [3.979, 6.391, 8.725], [2.07, 0.074, 4.316], [10.103, 5.01, 1.531], [1.365, 5.612, 10.592], [7.035, 6.529, 0.458], [5.796, 5.833, 5.842], [7.115, 6.792, 8.756], [8.434, 10.224, 5.957], [3.015, 2.991, 4.19], [6.577, 0.399, 0.851], [11.027, 0.203, 7.798], [8.738, 7.546, 3.416], [3.577, 11.333, 0.919], [8.086, 2.067, 6.122], [9.443, 5.746, 9.943], [4.906, 0.685, 3.42]], "O": [[8.068, 11.397, 8.389], [9.017, 8.49, 0.687], [1.52, 5.874, 1.971], [2.873, 0.463, 9.781], [3.657, 5.859, 3.793], [0.743, 0.278, 0.57], [5.551, 8.805, 1.155], [2.173, 10.018, 7.955], [8.076, 1.904, 10.13], [2.241, 5.008, 5.834], [0.304, 2.345, 5.721], [2.685, 3.325, 9.128], [3.361, 3.64, 0.498], [10.0, 8.286, 8.748], [2.792, 8.643, 10.493], [9.236, 11.01, 11.311], [10.233, 10.451, 2.279], [0.246, 10.129, 10.145], [5.354, 4.074, 9.621], [0.833, 3.27, 2.405], [10.398, 0.388, 4.926], [0.353, 9.535, 6.001], [11.396, 4.912, 4.425], [1.359, 9.121, 1.353], [5.523, 0.425, 9.364], [7.831, 1.149, 3.508], [7.245, 9.281, 10.133], [8.9, 7.208, 6.412], [6.242, 3.278, 1.119], [4.684, 9.366, 8.248], [4.988, 0.401, 6.486], [2.52, 1.135, 6.881], [5.114, 3.496, 6.851], [10.972, 3.232, 10.824], [10.973, 5.421, 7.712], [6.292, 8.444, 5.574], [6.133, 6.966, 3.27], [7.598, 4.358, 7.569], [4.297, 9.194, 3.628], [11.383, 7.704, 11.241], [3.795, 6.403, 0.252], [9.355, 1.977, 1.61], [3.025, 7.878, 5.912], [1.104, 7.659, 8.202], [0.064, 7.572, 3.886], [7.37, 10.011, 2.771]]}}, "run_times": ["melt and quench on the learned potential PET-MAD-S 1.6, 6 runs (99 to 104 atoms): 4,141 to 6,864 s each on 4 vCPUs (AMD EPYC, Intel Xeon).", "r²SCAN+rVV10 relaxation in VASP, 6 runs (99 to 104 atoms): 652 to 3,000 s each on 16 vCPUs (AMD EPYC, Intel Xeon).", "r²SCAN response to a field in VASP, 4 runs (99 to 104 atoms): 2,577 to 4,307 s each on 16 vCPUs (AMD EPYC, Intel Xeon).", "r²SCAN+rVV10 force constants in VASP, 4 runs (99 to 104 atoms): 826 to 1,450 s each on 16 vCPUs (AMD EPYC).", "r²SCAN+rVV10 elastic constants in VASP, 6 runs (99 to 104 atoms): 1,411 to 3,873 s each on 16 vCPUs (AMD EPYC, Intel Xeon).", "HSE06 levels in VASP, 4 runs (99 to 104 atoms): 346 to 534 s each on 16 vCPUs (AMD EPYC, Intel Xeon).", "r²SCAN optical spectrum in VASP, 4 runs (99 to 104 atoms): 839 to 1,991 s each on 16 vCPUs (AMD EPYC, Intel Xeon)."]}